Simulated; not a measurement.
{"material": "Pnma GeSe(100) on Fm-3m BaO(100)", "family": "junctions of semiconductors and insulators", "design": {"substrate": "BaO", "film": "GeSe", "fit": 1}, "method": "One abrupt interface between two stoichiometric slabs in vacuum, at 0 K, with the film strained to the substrate. Indices are on the axes of each space group's standard setting. Each crystal was relaxed beforehand in r²SCAN+rVV10 in VASP. The learned potential PET-MAD ranked its faces and endings, and with D3 chose the arrangement, and but for magnetic metals and some other magnets set the film's thinning and inner displacements and each slab's far face, which DFT holds as they are. r²SCAN+rVV10 in our DFT code (PAW, 480 eV, dipole correction) relaxed up to 6 Å on each side of the interface, and the same atoms of each slab alone, for up to three pairs of endings. The values are those of the pair with the highest work of separation less the cost of its two cuts, which is the potential's less what the bare slabs gain in DFT. Band edges are those of the unstrained bulk crystals in HSE06, plus any spin–orbit shift from r²SCAN in VASP, lined up by the atoms' potentials in each slab's middle, and followed to the interface along any field there.", "check_against_measurements": {"summary": "The valence offsets were compared with published measurements on 103 pairs, whatever face was measured, and the conduction offsets on 40, many of them derived from measured gaps. They were 0.91 and 0.93 eV off (root mean square). Half of the valence offsets were within 0.38 eV, but 19 missed by over 1 eV, and the worst by 3.9 eV. Sorted afterwards, those with a face that is said to be made neutral by a partly filled plane, or with a warning of a field, did no better than predicting no change, and those with a gap of over 6 eV were about 1.2 eV off. The work and the dipole are unchecked. About a fifth of the library was added after this comparison: most of its magnets, ordered alloys and semimetals, every crystal of over 24 atoms, and those with Pr, Nd or a noble gas.", "properties": {"valence offset": {"bar": "missed, with a mean error in a change of 0.92 eV, against a bar of 0.35 and 1.76 for predicting no change", "least_change_taken_as_resolved": "0.95 eV"}, "conduction offset": {"bar": "missed, with a mean error in a change of 0.70 eV, against a bar of 0.35 and 1.42 for predicting no change", "least_change_taken_as_resolved": "0.95 eV"}}}, "known_limit": "Our DFT code often warns that a k-mesh, which is shifted off Γ, lacks the crystal's symmetry. For 107 bulk crystals with that warning, the HSE06 gaps were within 0.1 eV of VASP's. Its effect on the slabs is untested.", "warnings": ["Nothing tests how far the two crystals would react in time, or whether this interface could be grown. Other faces, endings or oxygen contents can give very different values."], "caution": "Some of these results are doubtful; see the notes after them.", "substrate": {"formula": "BaO", "space_group": "Fm-3m", "lattice_lengths_A": [5.516, 5.516, 5.516], "face": "(100)", "cells_in_the_ending": 1, "outer_planes_before_relaxing": "BaO, BaO at 2.8 Å", "on_the_relaxed_bare_face": "each element's outermost atom lies at a depth of 0.0 Å for Ba and 0.1 Å for O", "hse06_gap_eV": 3.23, "r2scan_rvv10_gap_without_spin_orbit_coupling_eV": 2.27, "spin_orbit_coupling_included": true, "bare_ionisation_energy_eV": 4.07, "bare_electron_affinity_eV": 0.84}, "film": {"formula": "GeSe", "space_group": "Pnma", "lattice_lengths_A": [10.904, 3.785, 4.571], "face": "(100)", "cells_in_the_ending": 1, "outer_planes_before_relaxing": "GeSe, GeSe at 2.6 Å", "on_the_relaxed_bare_face": "each element's outermost atom lies at a depth of 0.0 Å for Ge and 0.2 Å for Se", "note": "The lattice lengths are the unstrained crystal's, and the bare levels the strained film's.", "hse06_gap_eV": 1.33, "r2scan_rvv10_gap_without_spin_orbit_coupling_eV": 1.04, "spin_orbit_coupling_included": true, "bare_ionisation_energy_eV": 5.01, "bare_electron_affinity_eV": 3.67}, "fit": "6 cells of GeSe(100) on 7 of BaO(100), with [02-1] along [01-3], in 106.5 Å² and 218 atoms; the film is strained by +4.0% and −1.4% in the plane and −0.6% along its normal", "values": {"valence_offset_eV": 0.77, "conduction_offset_eV": -1.13, "work_of_separation_J_per_m2": 0.61, "shortest_distance_across_A": 1.79, "interface_dipole_eV": 1.7, "alignment": "straddling (type I), with the lower conduction edge in GeSe and the higher valence edge in GeSe"}, "standard_errors": {}, "definitions": {"valence_offset_eV": "The film's valence edge less the substrate's.", "conduction_offset_eV": "The film's conduction edge less the substrate's.", "work_of_separation_J_per_m2": "The energy to part the interface into two relaxed slabs, with the film still strained.", "shortest_distance_across_A": "The shortest distance between an atom of the substrate and one of the film.", "interface_dipole_eV": "How far joining raises the film's levels against the substrate's, from where a common vacuum level puts them."}, "search": ["the learned potential PET-MAD, with D3's dispersion, relaxed 32 placings, and has a work of separation of 0.52 J/m² for this one", "BaO ends, before relaxing and in one cell of its face, in BaO, BaO at 2.8 Å", "GeSe ends, before relaxing and in one cell of its face, in GeSe, GeSe at 2.6 Å"], "other_endings": [], "bonding": "shortest distance across 1.79 Å (Ge–O, the film's atom first); contacts within 1.17 times their covalent radii and 0.7 Å of both atoms' shortest: Ge–O 0.9 per nm² at 1.79 Å, Ge–Ba 5.6 per nm² at 3.44–3.86 Å, Se–Ba 4.7 per nm² at 3.49–3.81 Å", "structure": {"cell_A": [[3.901, 7.801, 0.0], [-11.702, 3.901, 0.0], [0.0, 0.0, 57.6]], "symbols": "Ba O Ba O Ba O Ba O Ba O Ba O Ba O Ba O Ba O Ba O Ba O Ba O Ba O Ba O Ba O Ba O Ba O Ba O Ba O Ba O Ba O Ba O Ba O Ba O Ba O Ba O Ba O Ba O Ba O Ba O Ba O Ba O Ba O Ba O Ba O Ba O Ba O Ba O Ba O Ba O Ba O Ba O Ba O Ba O Ba O Ba O Ba O Ba O Ba O Ge Se Se Ge Ge Se Se Ge Ge Se Se Ge Ge Se Se Ge Ge Se Se Ge Ge Se Se Ge Ge Se Se Ge Ge Se Se Ge Ge Se Se Ge Ge Se Se Ge Ge Se Se Ge Ge Se Se Ge Ge Se Se Ge Ge Se Se Ge Ge Se Se Ge Ge Se Se Ge Ge Se Se Ge Ge Se Se Ge Ge Se Se Ge Ge Se Se Ge Ge Se Se Ge Ge Se Se Ge Ge Se Se Ge Ge Se Se Ge Ge Se Se Ge Ge Se Se Ge Ge Se Se Ge Ge Se Se Ge Ge Se Se Ge Ge Se Se Ge", "substrate_atoms": 98, "positions_from_the_learned_potential_A": [[-7.8, 7.8, 6.61], [-5.86, 5.84, 6.75], [-5.85, 5.85, 9.34], [-7.81, 7.81, 9.28], [-7.8, 7.8, 12.12], [-5.85, 5.85, 12.12], [-5.85, 5.85, 14.88], [-7.8, 7.8, 14.88], [-7.8, 7.8, 17.64], [-5.85, 5.85, 17.64], [-5.85, 5.85, 20.44], [-7.8, 7.81, 20.41], [-7.79, 3.89, 23.17], [-5.83, 5.88, 23.03], [-7.8, 11.7, 6.61], [-5.86, 9.74, 6.75], [-5.85, 9.76, 9.34], [-0.01, 0.0, 9.28], [-7.8, 11.7, 12.12], [-5.85, 9.75, 12.12], [-5.85, 9.75, 14.88], [-7.8, 11.7, 14.88], [3.9, 7.8, 17.64], [-5.85, 9.75, 17.64], [-5.86, 9.75, 20.42], [-0.0, 0.02, 20.4], [-7.82, 7.81, 23.24], [-5.84, 9.78, 22.96], [-3.9, 7.8, 6.61], [-1.96, 5.84, 6.75], [-1.95, 5.85, 9.34], [-3.91, 7.81, 9.28], [-3.9, 7.8, 12.12], [-1.95, 5.85, 12.12], [-1.95, 5.85, 14.88], [-3.9, 7.8, 14.88], [-3.9, 7.8, 17.64], [-1.95, 5.85, 17.64], [-1.95, 5.86, 20.42], [-3.91, 7.81, 20.42], [-3.88, 3.91, 23.25], [-1.92, 5.86, 22.96], [-7.8, 3.9, 6.61], [-1.96, 9.74, 6.75], [-5.85, 1.95, 9.34], [-7.81, 3.9, 9.28], [-7.8, 3.9, 12.12], [-1.95, 9.75, 12.12], [-1.95, 9.75, 14.88], [-7.8, 3.9, 14.88], [-7.8, 3.9, 17.64], [-1.95, 9.75, 17.64], [-5.83, 1.94, 20.43], [-7.79, 3.9, 20.43], [-3.91, 7.82, 23.16], [-5.8, 1.93, 22.99], [-0.0, 3.9, 6.61], [-9.76, 5.84, 6.75], [-9.75, 5.85, 9.34], [-0.01, 3.9, 9.28], [-0.0, 3.9, 12.12], [-9.75, 5.85, 12.12], [-9.75, 5.85, 14.88], [-0.0, 3.9, 14.88], [-0.0, 3.9, 17.64], [-9.75, 5.85, 17.64], [-9.74, 5.85, 20.41], [0.0, 3.9, 20.42], [-11.68, 3.92, 23.17], [-9.72, 5.84, 22.96], [-0.0, 7.8, 6.61], [1.95, 5.84, 6.75], [1.95, 5.85, 9.34], [-0.01, 7.81, 9.28], [-0.0, 7.8, 12.12], [1.95, 5.85, 12.12], [1.95, 5.85, 14.88], [-0.0, 7.8, 14.88], [-0.0, 7.8, 17.64], [1.95, 5.85, 17.64], [1.96, 5.86, 20.43], [0.01, 7.8, 20.41], [-0.01, 3.9, 23.11], [1.99, 5.87, 22.99], [-3.9, 3.9, 6.61], [-1.96, 1.94, 6.75], [-1.95, 1.95, 9.34], [-3.91, 3.9, 9.28], [-3.9, 3.9, 12.12], [-1.95, 1.95, 12.12], [-1.95, 1.95, 14.88], [-3.9, 3.9, 14.88], [-3.9, 3.9, 17.64], [-1.95, 1.95, 17.64], [-1.97, 1.94, 20.43], [-3.91, 3.92, 20.42], [-0.01, 7.77, 23.26], [-1.94, 2.0, 22.99], [0.44, 6.7, 50.99], [-2.74, 1.33, 50.75], [0.83, 6.22, 48.53], [-8.35, 9.65, 48.29], [-0.27, 7.71, 45.52], [2.25, 7.24, 45.24], [1.92, 4.32, 43.04], [2.66, 6.74, 42.76], [0.37, 6.69, 40.1], [-2.8, 1.3, 39.81], [0.78, 6.18, 37.62], [-8.41, 9.61, 37.33], [-0.27, 7.71, 34.68], [2.25, 7.24, 34.4], [1.92, 4.32, 32.2], [2.66, 6.74, 31.92], [0.42, 6.69, 29.2], [-2.75, 1.31, 28.94], [0.84, 6.14, 26.7], [-8.36, 9.6, 26.47], [-0.21, 0.85, 50.99], [0.52, 3.28, 50.75], [0.18, 0.37, 48.53], [-9.0, 3.8, 48.29], [-0.92, 1.86, 45.52], [-10.1, 5.29, 45.24], [-6.53, 10.17, 43.04], [-9.7, 4.79, 42.76], [-0.28, 0.84, 40.1], [0.45, 3.25, 39.81], [0.13, 0.33, 37.62], [-9.06, 3.76, 37.33], [-0.92, 1.86, 34.68], [-10.1, 5.29, 34.4], [-6.53, 10.17, 32.2], [-9.7, 4.79, 31.92], [-0.24, 0.83, 29.25], [0.54, 3.24, 28.97], [-11.51, 4.22, 26.72], [-9.0, 3.71, 26.5], [-2.81, 4.75, 50.99], [-2.09, 7.18, 50.75], [-2.42, 4.27, 48.53], [0.1, 3.8, 48.29], [-3.52, 5.76, 45.52], [-1.0, 5.29, 45.24], [-1.33, 2.37, 43.04], [-0.59, 4.79, 42.76], [-2.88, 4.74, 40.1], [-2.15, 7.16, 39.81], [-2.47, 4.23, 37.62], [0.05, 3.76, 37.33], [-3.52, 5.76, 34.68], [-1.0, 5.29, 34.4], [-1.33, 2.37, 32.2], [-0.59, 4.79, 31.92], [-2.84, 4.75, 29.2], [-2.1, 7.18, 28.92], [-2.37, 4.19, 26.69], [0.16, 3.69, 26.57], [-5.41, 8.65, 50.99], [-8.59, 3.28, 50.75], [-5.02, 8.17, 48.53], [-2.5, 7.7, 48.29], [-6.12, 9.66, 45.52], [-3.6, 9.19, 45.24], [-3.93, 6.27, 43.04], [-3.19, 8.69, 42.76], [-5.48, 8.64, 40.1], [-8.65, 3.25, 39.81], [-5.07, 8.13, 37.62], [-2.55, 7.66, 37.33], [-6.12, 9.66, 34.68], [-3.6, 9.19, 34.4], [-3.93, 6.27, 32.2], [-3.19, 8.69, 31.92], [-5.4, 8.63, 29.15], [-8.59, 3.26, 28.92], [-4.97, 8.11, 26.63], [-2.43, 7.66, 26.49], [-6.06, 2.8, 50.99], [-5.34, 5.23, 50.75], [-5.67, 2.32, 48.53], [-3.15, 1.85, 48.29], [-6.77, 3.81, 45.52], [-4.25, 3.34, 45.24], [-0.68, 8.22, 43.04], [-3.84, 2.84, 42.76], [-6.13, 2.79, 40.1], [-5.4, 5.2, 39.81], [-5.72, 2.28, 37.62], [-3.2, 1.81, 37.33], [-6.77, 3.81, 34.68], [-4.25, 3.34, 34.4], [-0.68, 8.22, 32.2], [-3.84, 2.84, 31.92], [-6.05, 2.81, 29.19], [-5.33, 5.23, 28.92], [-5.66, 2.29, 26.7], [-3.12, 1.78, 26.49], [-8.66, 6.7, 50.99], [-7.94, 9.13, 50.75], [-8.27, 6.22, 48.53], [-5.75, 5.75, 48.29], [-9.37, 7.71, 45.52], [-6.85, 7.24, 45.24], [-7.18, 4.32, 43.04], [-6.45, 6.74, 42.76], [-8.73, 6.69, 40.1], [-8.0, 9.11, 39.81], [-8.32, 6.18, 37.62], [-5.81, 5.71, 37.33], [-9.37, 7.71, 34.68], [-6.85, 7.24, 34.4], [-7.18, 4.32, 32.2], [-6.45, 6.74, 31.92], [-8.6, 6.66, 29.15], [-7.92, 9.09, 28.89], [-8.21, 6.14, 26.63], [-5.68, 5.65, 26.4]], "relaxed_positions_A": [[-7.8, 7.8, 6.61], [-5.86, 5.84, 6.75], [-5.85, 5.85, 9.34], [-7.81, 7.81, 9.28], [-7.8, 7.8, 12.12], [-5.85, 5.85, 12.12], [-5.85, 5.85, 14.88], [-7.8, 7.8, 14.88], [-7.8, 7.8, 17.64], [-5.85, 5.85, 17.64], [-5.85, 5.85, 20.38], [-7.74, 7.76, 20.5], [-7.91, 3.81, 23.16], [-5.89, 5.97, 23.83], [-7.8, 11.7, 6.61], [-5.86, 9.74, 6.75], [-5.85, 9.76, 9.34], [-0.01, 0.0, 9.28], [-7.8, 11.7, 12.12], [-5.85, 9.75, 12.12], [-5.85, 9.75, 14.88], [-7.8, 11.7, 14.88], [3.9, 7.8, 17.64], [-5.85, 9.75, 17.64], [-5.88, 9.75, 20.4], [-0.02, 0.01, 20.45], [-7.9, 7.92, 23.26], [-5.86, 9.81, 22.94], [-3.9, 7.8, 6.61], [-1.96, 5.84, 6.75], [-1.95, 5.85, 9.34], [-3.91, 7.81, 9.28], [-3.9, 7.8, 12.12], [-1.95, 5.85, 12.12], [-1.95, 5.85, 14.88], [-3.9, 7.8, 14.88], [-3.9, 7.8, 17.64], [-1.95, 5.85, 17.64], [-1.94, 5.84, 20.41], [-3.95, 7.76, 20.49], [-3.78, 3.76, 23.24], [-1.97, 5.84, 22.94], [-7.8, 3.9, 6.61], [-1.96, 9.74, 6.75], [-5.85, 1.95, 9.34], [-7.81, 3.9, 9.28], [-7.8, 3.9, 12.12], [-1.95, 9.75, 12.12], [-1.95, 9.75, 14.88], [-7.8, 3.9, 14.88], [-7.8, 3.9, 17.64], [-1.95, 9.75, 17.64], [-5.81, 1.94, 20.41], [-7.74, 3.93, 20.5], [-3.78, 7.88, 23.15], [-5.84, 1.91, 22.96], [-0.0, 3.9, 6.61], [-9.76, 5.84, 6.75], [-9.75, 5.85, 9.34], [-0.01, 3.9, 9.28], [0.0, 3.9, 12.12], [-9.75, 5.85, 12.12], [-9.75, 5.85, 14.88], [0.0, 3.9, 14.88], [0.0, 3.9, 17.64], [-9.75, 5.85, 17.64], [-9.75, 5.86, 20.41], [0.0, 3.9, 20.46], [-11.7, 3.96, 23.2], [-9.73, 5.82, 22.94], [-0.0, 7.8, 6.61], [1.95, 5.84, 6.75], [1.95, 5.85, 9.34], [-0.01, 7.81, 9.28], [0.0, 7.8, 12.12], [1.95, 5.85, 12.12], [1.95, 5.85, 14.88], [0.0, 7.8, 14.88], [0.0, 7.8, 17.64], [1.95, 5.85, 17.64], [1.94, 5.87, 20.41], [0.02, 7.78, 20.46], [-0.0, 3.9, 23.15], [1.96, 5.85, 22.98], [-3.9, 3.9, 6.61], [-1.96, 1.94, 6.75], [-1.95, 1.95, 9.34], [-3.91, 3.9, 9.28], [-3.9, 3.9, 12.12], [-1.95, 1.95, 12.12], [-1.95, 1.95, 14.88], [-3.9, 3.9, 14.88], [-3.9, 3.9, 17.64], [-1.95, 1.95, 17.64], [-1.95, 1.92, 20.4], [-3.96, 3.93, 20.53], [0.01, 7.72, 23.3], [-1.97, 1.97, 22.97], [0.5, 6.64, 50.9], [-2.67, 1.26, 50.65], [0.89, 6.15, 48.44], [-8.28, 9.58, 48.2], [-0.21, 7.64, 45.43], [2.31, 7.17, 45.15], [1.99, 4.25, 42.95], [2.72, 6.67, 42.67], [0.44, 6.62, 40.01], [-2.74, 1.23, 39.72], [0.84, 6.11, 37.53], [-8.34, 9.54, 37.24], [-0.21, 7.64, 34.59], [2.31, 7.17, 34.31], [1.99, 4.25, 32.11], [2.72, 6.67, 31.83], [0.39, 6.66, 29.14], [-2.76, 1.29, 28.94], [0.84, 6.1, 26.65], [-8.35, 9.57, 26.45], [-0.15, 0.78, 50.9], [0.58, 3.21, 50.65], [0.24, 0.3, 48.44], [-8.93, 3.73, 48.2], [-0.86, 1.79, 45.43], [-10.04, 5.22, 45.15], [-6.47, 10.1, 42.95], [-9.63, 4.72, 42.67], [-0.22, 0.77, 40.01], [0.52, 3.18, 39.72], [0.19, 0.26, 37.53], [-8.99, 3.69, 37.24], [-0.86, 1.79, 34.59], [-10.04, 5.22, 34.31], [-6.47, 10.1, 32.11], [-9.63, 4.72, 31.83], [-0.24, 0.81, 29.22], [0.59, 3.21, 28.96], [-11.57, 4.21, 26.7], [-9.06, 3.78, 26.44], [-2.75, 4.68, 50.9], [-2.02, 7.11, 50.65], [-2.36, 4.2, 48.44], [0.17, 3.73, 48.2], [-3.46, 5.69, 45.43], [-0.94, 5.22, 45.15], [-1.26, 2.3, 42.95], [-0.53, 4.72, 42.67], [-2.82, 4.67, 40.01], [-2.08, 7.09, 39.72], [-2.41, 4.16, 37.53], [0.11, 3.69, 37.24], [-3.46, 5.69, 34.59], [-0.94, 5.22, 34.31], [-1.26, 2.3, 32.11], [-0.53, 4.72, 31.83], [-2.94, 4.77, 29.2], [-2.11, 7.18, 28.87], [-2.37, 4.18, 26.66], [0.13, 3.63, 26.57], [-5.35, 8.59, 50.9], [-8.52, 3.21, 50.65], [-4.96, 8.1, 48.44], [-2.43, 7.63, 48.2], [-6.06, 9.59, 45.43], [-3.54, 9.12, 45.15], [-3.86, 6.2, 42.95], [-3.13, 8.62, 42.67], [-5.42, 8.57, 40.01], [-8.59, 3.18, 39.72], [-5.01, 8.06, 37.53], [-2.49, 7.59, 37.24], [-6.06, 9.59, 34.59], [-3.54, 9.12, 34.31], [-3.86, 6.2, 32.11], [-3.13, 8.62, 31.83], [-5.32, 8.58, 28.92], [-8.6, 3.3, 28.85], [-4.93, 8.21, 26.42], [-2.42, 7.73, 26.44], [-6.0, 2.73, 50.9], [-5.27, 5.16, 50.65], [-5.61, 2.25, 48.44], [-3.08, 1.78, 48.2], [-6.71, 3.74, 45.43], [-4.19, 3.27, 45.15], [-0.61, 8.15, 42.95], [-3.78, 2.77, 42.67], [-6.07, 2.72, 40.01], [-5.34, 5.14, 39.72], [-5.66, 2.21, 37.53], [-3.14, 1.74, 37.24], [-6.71, 3.74, 34.59], [-4.19, 3.27, 34.31], [-0.61, 8.15, 32.11], [-3.78, 2.77, 31.83], [-6.04, 2.93, 29.18], [-5.34, 5.29, 28.92], [-5.63, 2.35, 26.67], [-3.14, 1.79, 26.5], [-8.6, 6.64, 50.9], [-7.87, 9.06, 50.65], [-8.21, 6.15, 48.44], [-5.68, 5.68, 48.2], [-9.31, 7.64, 45.43], [-6.79, 7.17, 45.15], [-7.12, 4.25, 42.95], [-6.38, 6.67, 42.67], [-8.67, 6.62, 40.01], [-7.94, 9.04, 39.72], [-8.26, 6.11, 37.53], [-5.74, 5.64, 37.24], [-9.31, 7.64, 34.59], [-6.79, 7.17, 34.31], [-7.12, 4.25, 32.11], [-6.38, 6.67, 31.83], [-8.51, 6.58, 28.93], [-7.86, 9.04, 28.83], [-8.36, 6.23, 26.42], [-5.74, 5.73, 25.6]], "largest_force_eV_per_A": 0.056}, "notes_on_the_results": {"warnings": ["The calculated cell of GeSe differs in shape from its measured one by over 5%, so the fit and the strains may not be the real crystal's."]}, "run_times": ["structure search with the learned potential PET-MAD and D3 (218 atoms): 337 s on 16 vCPUs (AMD EPYC).", "r²SCAN+rVV10 potentials and edges of a bulk crystal in our DFT code, 2 runs (2 to 8 atoms): 4 to 7 s each on 16 vCPUs (AMD EPYC).", "HSE06 band edges of a bulk crystal in our DFT code, 2 runs (2 to 8 atoms): 5 to 10 s each on 16 vCPUs (AMD EPYC).", "r²SCAN+rVV10 relaxation of a slab in our DFT code, 3 runs (98 to 218 atoms): 86 to 1,998 s each on 16 vCPUs (AMD EPYC, Intel Xeon).", "r²SCAN+rVV10 single point of a slab in our DFT code (218 atoms): 449 s on 60 vCPUs (AMD EPYC).", "r²SCAN+rVV10 single point of a slab in our DFT code, 2 runs (98 to 120 atoms): 65 to 70 s each on 16 vCPUs (AMD EPYC)."]}